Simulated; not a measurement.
{"formula": "SrAu2ZnAl", "space_group": "I-4m2", "property": "electric field gradients and quadrupole couplings", "method": {"name": "r²SCAN", "program": "dft", "known_error": "These runs use's own PAW data, which differ from the ground state's."}, "notes": ["The gradients are for atoms at rest. Vzz is the tensor's principal value of largest size. A coupling is the size of eQVzz/h, for the isotope's tabulated quadrupole moment Q (Stone, IAEA, INDC(NDS)-0833, 2021).", "Spin–orbit coupling is left out, which can move the gradients at and beside Au. In our tests it moved some heavy elements' by next to nothing, and Bi's in Bi₂Se₃ by over half."], "caution": "Some of these results are doubtful; see the notes after them.", "values": {"sites": {"Sr": {"Vzz_1e21_V_per_m2": 3.77, "asymmetry": 0.0, "isotope": "87Sr", "quadrupole_coupling_size_MHz": 27.8, "highest_NQR_line_MHz": 4.64}, "Au": {"Vzz_1e21_V_per_m2": 9.37, "asymmetry": 0.36, "Vzz_axis": "at right angles to c", "isotope": "197Au", "quadrupole_coupling_size_MHz": 124, "highest_NQR_line_MHz": 63.3}, "Zn": {"Vzz_1e21_V_per_m2": 1.3, "asymmetry": 0.0, "isotope": "67Zn", "quadrupole_coupling_size_MHz": 3.84, "highest_NQR_line_MHz": 1.15}, "Al": {"Vzz_1e21_V_per_m2": -1.08, "asymmetry": 0.0, "isotope": "27Al", "quadrupole_coupling_size_MHz": 3.84, "highest_NQR_line_MHz": 1.15}}}, "structure": {"cell": {"a": 4.34, "c": 11.388}, "sites": [["Sr", "2a", 0, 0, 0], ["Au", "4e", 0, 0, 0.3753], ["Zn", "2c", 0, 0.5, 0.25], ["Al", "2d", 0, 0.5, 0.75]], "relaxed_in": "r²SCAN", "starting_structure": "a calculated one from the Alexandria database"}, "ground_state": {"method": "r²SCAN", "program": "dft", "energy_above_hull_meV_per_atom": 10, "magnetic_order": "none"}, "notes_on_the_results": {"notes": ["By Löwdin's projections in the DFT code, Au's d orbitals hold 9.66 electrons, and dxy + dx²−y² − (dxz + dyz)/2 − dz² is −0.03, with z along the axis of Vzz. These counts move charge from anions to cations, so they compare only between sites with like neighbours, and to about 0.03 electron. A positive imbalance makes Vzz more positive, but uneven p orbitals, which aren't counted, often outweigh it.", "The gradient at Au is less sure than the known error says. Those of linear gold(I) were 11 to 38% too small, and those of square-planar gold(III) up to 1.9 mm/s off, most of all where the measured one is near zero.", "At Sr, Zn and Al, a coarser mesh of k-points may change the gradient by up to a quarter, or by 0.04 × 10²¹ V/m² where it is small."]}, "run_times": {"this_property": ["r²SCAN single point with electric field gradients (5 atoms, 4,000 k-points): 41 s on 4 vCPUs (Intel Xeon).", "r²SCAN single point with electric field gradients on a coarser k-mesh as a check (5 atoms, 1,728 k-points): 39 s on 4 vCPUs (Intel Xeon).", "r²SCAN single point (5 atoms, 864 k-points): 16 s on 4 vCPUs (AMD EPYC).", "Together these used 6.4 vCPU-minutes."]}}